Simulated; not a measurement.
{"formula": "NaPbClF2", "space_group": "Cmcm", "property": "refractive index and optical absorption", "method": {"name": "r²SCAN by independent particles, moved to HSE06's gap, without excitons, local fields, phonons or spin–orbit coupling", "program": "dft", "known_error": "In our tests on 54 crystals with direct gaps over 1.2 eV, it missed the refractive index measured below the gap by 3% on average, while Abbe numbers were about a quarter too high, and absorption near the edge was often only half the measured."}, "notes": ["If p, d or f levels of Pb form a band edge, spin–orbit coupling mixes them, which can brighten a weak or forbidden transition, though not one that parity forbids.", "The onsets share the error of HSE06's gap. In our tests on ten halides of Tl or Pb, HSE06 without spin–orbit coupling missed the measured gap by 0.3 eV on average, either way.", "In our tests on five halides of Tl or Pb, HSE06's gap with the coupling was 0.4 to 1.0 eV narrower than the measured one.", "Coordinates of k are in the reciprocal axes of the conventional cell.", "The remaining notes are on the crystal's structure and ground state.", "Without spin–orbit coupling, the gap in r²SCAN of a halide of Tl or Pb is typically about 10% too narrow.", "With spin–orbit coupling a gap in r²SCAN is usually too narrow, so it needn't be nearer the real one than the gap without."], "caution": "Some of these results are doubtful; see the notes after them.", "values": {"refractive_index_at_long_wavelengths": 1.79, "electronic_permittivity": 3.2, "refractive_index_at_589_nm": 1.83, "refractive_index_at_589_nm_by_polarisation": {"along a": 1.85, "along b": 1.79, "along c": 1.84}, "birefringence_at_long_wavelengths": 0.047, "birefringence_at_589_nm": 0.055, "abbe_number": 30, "onset_of_direct_absorption_at_1_per_μm_eV": 5.7, "onset_above_band_gap_eV": 0.39, "onset_of_direct_absorption_at_10_per_μm_eV": 5.9, "direct_absorption_at_589_nm_per_μm": 0, "efficiency_of_an_ideal_solar_cell_0.5_μm_thick_by_direct_absorption_percent": 0.0}, "structure": {"cell": {"a": 5.637, "b": 12.105, "c": 5.553}, "sites": [["Na", "4c", 0, 0.0838, 0.25], ["Pb", "4c", 0, 0.3858, 0.25], ["Cl", "4c", 0, 0.7561, 0.25], ["F", "8e", 0.26, 0, 0]], "relaxed_in": "r²SCAN", "starting_structure": "a calculated one from the Open Quantum Materials Database"}, "ground_state": {"method": "r²SCAN", "program": "dft", "energy_above_hull_meV_per_atom": 25, "magnetic_order": "none"}, "notes_on_the_results": {"notes": ["Every transition is moved up by 0.61 eV, which makes the least direct gap 5.68 eV, as in HSE06. The band gap in HSE06 is 5.31 eV, and without phonons nothing is absorbed between the two.", "The transition across r²SCAN's least direct gap, at a point near k = (0.4, 0.02, 0.01), is weak: its Kane energy 2|p|²/m is 0.12 eV, as a mean over polarisations (0.00 along a, 0.36 along b and 0.00 along c). The first transition at that point whose mean Kane energy is 1 eV or more lies 0.22 eV higher.", "The polarisations' onsets lie close together: their spread, from where one reaches 1 per μm to where all do, is 0.05 eV.", "Up to 13 eV, the mean ε₂, smoothed by 0.1 eV, has peaks of 5.1 at 6.5 eV, 5.4 at 7.3 eV, 2.3 at 10.8 eV and 2.9 at 12.2 eV.", "Spin–orbit coupling, which is left out, narrows the least direct gap by 0.44 eV, and may move the onsets by as much."]}, "run_times": {"this_property": ["HSE06 single point with band energies (10 atoms, 36 k-points, bands at 6 k-points): 15 s on 16 vCPUs (Intel Xeon).", "r²SCAN single point with independent-particle optics (10 atoms, 96 k-points, 48-point k-mesh for the optics, 82 bands, k·p interpolation between the k-points): 68 s on 4 vCPUs (Intel Xeon).", "r²SCAN single point with independent-particle optics (10 atoms, 96 k-points, 1 k-point for the optics, 23 empty bands): 19 s on 4 vCPUs (Intel Xeon).", "Together these used 9.8 vCPU-minutes."]}}